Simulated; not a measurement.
{"formula": "MnNi2Rh", "space_group": "P4/mmm", "property": "magnetic moments under pressure", "method": {"name": "r²SCAN, from cells of slightly less and more volume with the shape and atoms relaxed, at 0 K", "program": "dft", "known_error": "In our tests of r²SCAN on three strongly magnetic metals, the net moment's fall with pressure was within 12% of the measured one in two of them, but three times too small in YFe₂, and in 29 crystals whose d ln m/d ln V was 1 or more, another meta-GGA found no magnetic order in half, and typically differed by a factor of two in the rest."}, "notes": ["The remaining notes are on the crystal's structure and ground state.", "r²SCAN can give a metal moments that are too large, or that the real one lacks, and can choose the wrong order."], "caution": "The crystal's structure or ground state is in some doubt; see the notes after the results.", "structure": {"cell": {"a": 3.629, "c": 3.682}, "sites": [["Mn", "1a", 0, 0, 0], ["Ni", "2e", 0, 0.5, 0.5], ["Rh", "1c", 0.5, 0.5, 0]], "relaxed_in": "r²SCAN", "starting_structure": "a calculated one from the Alexandria database"}, "values": {"log_moment_slope_with_log_volume": 1.47, "hydrostatic_bulk_modulus_GPa": 175}, "ground_state": {"method": "r²SCAN", "program": "dft", "energy_above_hull_meV_per_atom": 42, "magnetic_order": "ferromagnetic", "kind_of_order_is_decided_in_this_method": false}, "notes_on_the_results": {"notes": ["With 2% less and more volume (steps of 0.02 in ln V), and the shape and atoms relaxed, in the same magnetic order, the pressure changes by +3.67 and −3.34 GPa, which is a bulk modulus of 175 GPa. Each 1% of volume changes a by 0.33% and c by 0.33%.", "The integral of the spin density's size, which is 1.50 μB per atom, changes by −3.01% when squeezed and by +2.86% when stretched, so d ln m/d ln V is 1.47. The net moment changes by −0.185 and +0.175 μB per formula unit.", "The remaining notes are on the crystal's structure and ground state.", "The magnetic order is undecided, since the lowest states are too close to rank with confidence."]}, "run_times": {"this_property": ["r²SCAN relaxation in a fixed cell, 7 runs (4 atoms, 4,312 k-points, spin-polarised, 1 step): 9 to 26 s each on 16 vCPUs, summing to 97 s."]}}